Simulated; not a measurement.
{"property": "capture of carriers at a defect's level", "host": "Hf₀.₅Zr₀.₅O₂ in hafnia's polar orthorhombic form, with Hf and Zr in alternate (001) planes", "formula": "HfZrO4", "space_group": "Pc", "defect": "Al on a site of Hf next to N on a site of O", "symbol": "Al_Hf–N_O", "level": "(-1/-2)", "lies_on": "site 4 of O's 4 kinds (2 Hf and 2 Zr at a mean 2.19 Å in the crystal)", "method": "Every value is calculated by DFT, and not measured, in our plane-wave PAW DFT code. Each is under its method's name: the screened hybrid HSE06; DD-r²SCAN, which is r²SCAN with a share of 1/ε∞ = 0.205 of unscreened exact exchange; the middle-range hybrid HISS; or plain r²SCAN, whose gap is too narrow. The cell has 144 sites, on r²SCAN's lattice, with one mean-value k-point and smooth cutoffs centred on 510 eV (HSE06 and HISS) and 540 eV (DD-r²SCAN and r²SCAN). Each charge's start came from a search of many sites, shapes and spins in r²SCAN and HSE06, on an earlier build. HSE06 relaxed those starts. To find two states that a downhill path joins, one charge's structure is then given the other charge and relaxed. Each method relaxed both states at those spins, and followed each along the line through the minima, with closed shells kept unpolarised. Lower electronic states were searched for at both minima's structures, and not at the other points. The points take a looser SCF tolerance than the default, which moved a test's energy by under 0.2 meV. Where the carrier leaves its orbital on the defect, the difference of the two curves is extended as a straight line. Levels have Kumagai and Oba's correction (Phys. Rev. B 89, 195205), and count from that method's own band edges. The ions beyond the cell are added, as a second vibration that a point charge displaces, to the relaxation energies, Huang–Rhys factors, light, barriers and cross-sections. Cross-sections follow Alkauskas, Yan and Van de Walle (Phys. Rev. B 90, 075202), on each method's anharmonic curves. All take HSE06's electron–phonon coupling with the bands within 26 meV of the edge, uncorrected for the cell's charge, and a point charge's Sommerfeld factor at HSE06's harmonic mean mass. That analysis is by our own code. There is no spin–orbit coupling, dispersion term, vibrational entropy or narrowing of the gap by vibrations.", "lab_check": {"result": "This kind missed most of the marks that were set before it was compared with measurements. Only its levels passed. The figures are HSE06's, mostly for Si, Ge and GaN, and no gate oxide or silicon nitride was checked.", "levels": "Passed in HSE06 and DD-r²SCAN, and missed in the other two. 55 of 57 were found, and missed by 0.13 eV on average (10% of the gap), and by up to 0.67. DD-r²SCAN's missed by 0.13, HISS's by 0.18 and r²SCAN's by 0.28. Differences within a host missed by 0.14 eV, which is 90% of their mean size, though those over 0.2 eV had the right sign in 93% of pairs. The only three in oxides (Ga₂O₃ and ZnO) were all about 0.4 eV too shallow (34 to 71% of their depth). HSE06's gaps of GaN and AlN are 8% too narrow, and the other hybrids' 5 to 16% too wide. Oxides' gaps may be further off.", "relaxation_energies": "Missed. 20 were too large by 0.17 eV on average (53% of the measured mean), as an offset and not a factor, and the other hybrids' were larger still. In GaN about 0.07 eV of that comes from how the measured ones are defined. Changes within a host were good to 28%, and those over 0.1 eV had the right sign in 96% of pairs. Ten phonon energies were 37% too low, largely as they leave out the ions beyond the cell.", "light": "Missed. All 16 energies were too low, by 0.45 eV on average (17%; DD-r²SCAN's missed by 12% and HISS's by 11%) and by up to 1.3 in ZnO, though changes over 0.2 eV within a host all had the right sign. Ten widths in GaN were within 11% on average, but their order was unreliable.", "cross_sections": "Missed badly. 30 of 44 got a value. The 16 that release under three times their relaxation energy were off by a median factor of 10, and by up to 10⁵. The other 14 were off by a median factor of about 6,000, and by up to 10¹⁰ or more, nearly all too low, as were all 7 at attractive centres.", "barriers": "Missed. The cross-sections' own had a value for only 11, which missed by 0.02 eV on average, or as much as their size. Of the 16 classical barriers on the curves, 8 were under 0.1 eV, and the rest were 0.12 to 2.3 eV. So a high barrier or a small cross-section here doesn't show that the real capture is slow."}, "known_error": "A random sample, of 69 levels of 25 defects, was repeated in HSE06 in a cell about twice as large, at one k-point. In gaps over 2 eV the levels moved by 0.3% of the gap on average, the relaxation energies by 1.5% of their mean and the barriers by 5% of theirs. In narrower gaps those were 1.3%, 7% and 27%, the last mostly in a few cases. Cross-sections typically moved under twofold, but at worst by over 10⁵ (in Ge). By the later, fuller set of those repeats, about one in nine distances between the minima, and one in seven Huang–Rhys factors, moved by 10% or more. Searching 26 crossings in all coordinates changed their barriers by about 20% of their mean, and lowered 5 by over 0.1 eV. In a small cell, VASP's HSE06 repeated 172 sums of the two relaxation energies to 0.3% of their mean in the wider gaps, and to 0.5% in the narrower. In one more it ended in another electronic state, and was 55% higher. A barrier that rests on an extended curve is rough. Searching 61 defects again, with three times the random moves, found a lower state at 7 of their 183 stable charges (4%).", "definitions": "Q is the mass-weighted distance along the straight line from the higher charge's minimum (x = 0) to the lower's (x = 1). A charge's relaxation energy is its energy at the other's structure above its own minimum. Its phonon energy is from the cell's curvature along Q about that minimum, and its Huang–Rhys factor counts the phonons in its relaxation. A barrier on the curves is the least classical energy at which the two states meet, with the carrier at its band's edge. Tunnelling or a crossing off the line can make a real activation energy far lower, and a repulsive centre's field adds to it. Marcus's is (released − λ)²/4λ, for the mean relaxation energy λ, where the two are within twofold. A capture is inverted if it releases more than the final charge's relaxation energy. Light's energies are vertical ones, between the level and that band's edge. They're given where they lie in the gap and both charges keep the carrier on the defect, and don't show that it glows. A width is at half height, for a Gaussian. It takes one vibration along the line for all those in the cell, and so is narrower than they would give wherever soft and stiff ones both take part. A cross-section is for direct capture by many phonons alone, into one final structure, and is the coefficient over √(3kT/m), with the density-of-states mass. It leaves out capture through excited or hydrogen-like states, other vibrations, Auger capture and light, so a real one can be far larger. The carrier is taken to be in its band, though many oxides trap holes by themselves. A host's atom between the sites, with an empty site beside it, has sometimes just swung aside by about 1 Å, with its bonds whole. A small v is a vacancy.", "notes_with_values_in_HSE06_unless_they_name_another_method": ["In this host HSE06 traps a hole with no defect, about 0.35 eV from its band's edge. So a defect binds one only by as much as its level is deeper than that.", "Some of these results are doubtful; see the notes after them."], "band_gap_eV": {"HSE06": 5.62, "DD-r²SCAN": 6.33, "HISS": 6.49, "r²SCAN": 4.47}, "level_above_valence_band_eV": {"HSE06": 2.05, "DD-r²SCAN": 2.52, "HISS": 2.73, "r²SCAN": 1.37}, "distance_between_the_minima_u½Å": {"HSE06": 3.84, "DD-r²SCAN": 3.97, "HISS": 3.97, "r²SCAN": 3.73}, "longest_move_of_an_atom_Å": {"HSE06": 0.33, "DD-r²SCAN": 0.35, "HISS": 0.35, "r²SCAN": 0.32}, "part_of_each_relaxation_energy_from_ions_beyond_the_cell_eV": 0.29, "states": [{"charge": -1, "net_spin_μB": 1, "structure_in_HSE06": "One Al lies on a 7-fold site of Hf, with 5 O at 1.90 to 2.27 Å and 1 N at 1.98 Å. One N lies on a 4-fold site of O, with 1 Al at 1.98 Å, 2 Zr at 2.26 to 2.36 Å, 1 Hf at 2.40 Å and 7 O at 2.51 to 2.82 Å. Those two atoms are 1.98 Å apart.", "relaxation_energy_eV": {"HSE06": 1.28, "DD-r²SCAN": 1.34, "HISS": 1.42, "r²SCAN": 1.12}, "phonon_energy_meV": {"HSE06": 26, "DD-r²SCAN": 26, "HISS": 26, "r²SCAN": 25}, "Huang_Rhys_factor": {"HSE06": 42.0, "DD-r²SCAN": 44.0, "HISS": 46.0, "r²SCAN": 36.0}}, {"charge": -2, "net_spin_μB": 0, "structure_in_HSE06": "One Al lies 0.41 Å from a 7-fold site of Hf, with 4 O at 1.84 to 2.12 Å and 1 N at 1.97 Å. One N lies on a 4-fold site of O, with 1 Al at 1.97 Å, 2 Zr at 2.12 to 2.21 Å, 1 Hf at 2.19 Å and 4 O at 2.65 to 2.67 Å. Those two atoms are 1.97 Å apart.", "relaxation_energy_eV": {"HSE06": 1.35, "DD-r²SCAN": 1.4, "HISS": 1.49, "r²SCAN": 1.24}, "phonon_energy_meV": {"HSE06": 26, "DD-r²SCAN": 26, "HISS": 27, "r²SCAN": 26}, "Huang_Rhys_factor": {"HSE06": 44.0, "DD-r²SCAN": 46.0, "HISS": 48.0, "r²SCAN": 41.0}}], "electron_capture": {"reaction": "Al_Hf–N_O(-1) + e⁻ → Al_Hf–N_O(-2)", "centre": "repulsive", "energy_released_eV": {"HSE06": 3.56, "DD-r²SCAN": 3.81, "HISS": 3.77, "r²SCAN": 3.1}, "Marcus's_barrier_eV": {"HSE06": 0.96, "DD-r²SCAN": 1.09, "HISS": 0.92, "r²SCAN": 0.79}, "emitted_light_eV": {"HSE06": 2.21, "DD-r²SCAN": 2.41, "HISS": 2.27, "r²SCAN": 1.86}, "its_width_at_0_K_eV": {"HSE06": 0.51, "DD-r²SCAN": 0.51, "HISS": 0.53, "r²SCAN": 0.5}, "absorbed_light_that_frees_the_carrier_eV": {"HSE06": 4.85, "DD-r²SCAN": 5.15, "HISS": 5.18, "r²SCAN": 4.21}, "direct_multiphonon_cross_section_at_300_K_cm²": {"HSE06": "under 1e-24", "DD-r²SCAN": "under 1e-24", "HISS": "under 1e-24", "r²SCAN": "under 1e-24"}, "in_HSE06": {"coupling_eV_per_u½Å": 0.012, "coupling_taken_at": "Al_Hf–N_O(-2)", "Sommerfeld_factor_at_300_K": 0.015}}, "hole_capture": {"reaction": "Al_Hf–N_O(-2) + h⁺ → Al_Hf–N_O(-1)", "centre": "attractive", "energy_released_eV": {"HSE06": 2.05, "DD-r²SCAN": 2.52, "HISS": 2.73, "r²SCAN": 1.37}, "barrier_rests_on_an_extended_curve_in": "DD-r²SCAN and r²SCAN", "barrier_on_the_curves_eV": {"r²SCAN": 0.02}, "Marcus's_barrier_eV": {"HSE06": 0.1, "DD-r²SCAN": 0.24, "HISS": 0.28, "r²SCAN": 0.01}, "emitted_light_eV": {"HSE06": 0.77, "DD-r²SCAN": 1.18, "HISS": 1.31, "r²SCAN": 0.25}, "its_width_at_0_K_eV": {"HSE06": 0.49, "DD-r²SCAN": 0.5, "HISS": 0.52}, "absorbed_light_that_frees_the_carrier_eV": {"HSE06": 3.41, "DD-r²SCAN": 3.92, "HISS": 4.22, "r²SCAN": 2.6}, "doubts_on_the_cross_section": "An attractive centre often captures much faster through its hydrogen-like states.", "direct_multiphonon_cross_section_at_300_K_cm²": {"HSE06": 1.6e-16, "DD-r²SCAN": 1.8e-18, "HISS": 5.9e-19, "r²SCAN": 4.9e-15}, "its_range_among_the_hybrids_in_decades": 2.4, "in_HSE06": {"coupling_eV_per_u½Å": 0.003, "coupling_taken_at": "Al_Hf–N_O(-1)", "Sommerfeld_factor_at_300_K": 18.0, "coefficient_at_300_K_cm³_per_s": 1.2e-09, "cross_section_cm²": {"150 K": 1.2e-16, "450 K": 2.3e-16}, "its_activation_energy_near_300_K_eV": 0.02}}, "agreement_between_methods": {"the_level_lies": {"in the gap's lower half": "HSE06, DD-r²SCAN, HISS and r²SCAN"}, "the_lower_barrier_on_the_curves_is": {"the hole's": "HSE06, DD-r²SCAN, HISS and r²SCAN"}, "the_electron's_capture_is": {"inverted": "HSE06, DD-r²SCAN, HISS and r²SCAN"}, "the_hole's_capture_is": {"inverted": "HSE06, DD-r²SCAN, HISS and r²SCAN"}, "range_of_λ_among_the_hybrids_as_percent_of_its_mean": 10}, "atoms_in_HSE06": {"orbital_that_takes_the_carrier": "By Löwdin's projections at x = 0.5 and one k-point, which can make like atoms differ, it has 62% on N1 (mostly p), 7% on Zr1 (mostly d), 6% on O6 (mostly p) and 5% on Hf1 (mostly d), and 2% on the half of the atoms that is furthest from the defect.", "bonds_and_near_distances_that_change_most_Å_from_-1_to_-2": ["O4–Al1 2.086 → 2.586", "Hf1–N1 2.396 → 2.187", "Hf2–O4 2.340 → 2.154", "O5–Al1 2.272 → 2.116", "Zr2–N1 2.359 → 2.207", "Zr1–N1 2.259 → 2.116"], "columns": "atom | place at x = 0, in Å from the defect's middle | move to x = 1, in Å | moments at x = 0 and 1, in μB | Bader charges likewise", "nearest_atoms": ["Al1 | 0.71 0.50 -0.48 | -0.10 0.03 0.20 | 0.02 0.00 | 2.57 2.56", "N1 | -0.71 -0.50 0.48 | -0.09 -0.09 0.07 | 0.68 0.00 | -1.41 -1.87", "O1 | -0.31 1.88 -1.29 | -0.01 0.00 0.07 | 0.00 0.00 | -1.48 -1.49", "O2 | 1.09 1.33 1.19 | 0.00 0.04 0.09 | 0.03 0.00 | -1.45 -1.47", "O3 | 2.25 1.34 -1.28 | -0.06 -0.09 0.05 | 0.00 0.00 | -1.46 -1.46", "O4 | 1.47 -0.93 -1.79 | 0.18 -0.24 -0.13 | 0.00 0.00 | -1.45 -1.39", "Zr1 | 0.25 -2.02 1.85 | -0.06 0.07 -0.01 | 0.04 0.00 | 2.70 2.65", "O5 | 1.88 -1.04 0.71 | -0.05 0.10 -0.08 | 0.00 0.00 | -1.40 -1.43", "Zr2 | -2.42 0.32 1.88 | 0.06 -0.06 -0.03 | 0.02 0.00 | 2.70 2.67", "Hf1 | -2.13 -2.10 -0.60 | 0.10 0.11 0.00 | 0.05 0.00 | 2.74 2.73", "Hf2 | 3.15 -2.03 -0.58 | -0.01 0.01 -0.03 | 0.00 0.00 | 2.77 2.77"]}, "curves_in_HSE06": {"columns": "x | Q in u½Å | the cell's energy in eV above its own minimum, of Al_Hf–N_O(-1) | of Al_Hf–N_O(-2). Brackets mark a point that the curve leaves out, as one charge's electrons are changing their state there or before it, and a dash one that wasn't obtained.", "points": ["-1.11 | -4.26 | 2.685 | 5.886", "-0.89 | -3.43 | 1.471 | 4.293", "-0.65 | -2.48 | 0.659 | 3.024", "-0.36 | -1.39 | 0.178 | 1.986", "0.00 | 0.00 | 0.000 | 1.065", "0.25 | 0.96 | 0.069 | 0.611", "0.50 | 1.92 | 0.262 | 0.280", "0.75 | 2.88 | 0.571 | 0.073", "1.00 | 3.84 | 0.996 | 0.000", "1.35 | 5.18 | 1.778 | 0.159", "1.67 | 6.42 | (2.430) | 0.621", "1.99 | 7.63 | – | 1.418", "2.31 | 8.86 | – | 2.617"]}, "host_crystal": {"primitive_cell_Å": ["0.0000 5.0511 0.0000", "-0.0077 0.0000 5.0781", "5.2654 0.0000 -0.0080"], "supercell_matrix": [[-2, 1, -1], [1, -2, -1], [-1, -2, 1]], "nearest_image_Å": 12.5, "means_over_directions_in_r²SCAN": {"optical_permittivity": 4.88, "static_permittivity": 23.6, "mean_longitudinal_optical_phonon_meV": 83}, "masses_of_one_band_and_valley_in_HSE06": {"electron": {"density_of_states": 1.8, "harmonic_mean": 1.8}, "hole": {"density_of_states": 2.5, "harmonic_mean": 1.7}}}, "notes_on_the_results": {"notes_with_values_in_HSE06_unless_they_name_another_method": ["This Al_Hf–N_O(-1) lies 0.38 eV above the lowest that was found at that charge, which lies on site 2 of O's 4 kinds (2 Hf and 1 Zr at a mean 2.11 Å in the crystal). The level between the two charges' lowest states, which needs a change of site, is at 2.44 eV from the valence band's edge.", "Al_Hf–N_O(-1) is never the lowest charge (a negative U), by at least 0.02 eV: +1 and -2 are equal at 2.45 eV from the valence band's edge, though their lowest states and its own aren't all on one kind of site.", "In the search for starts this pair at -2 lay above its separated parts at every Fermi level, so there it isn't bound, and would last only while they can't move."]}, "run_times": ["HSE06 relaxation and search for lower electronic states in our DFT code, 4 runs (144 atoms): 33 to 61 s each on one H100.", "HSE06 in our DFT code: both charges' relaxations, the points of both curves, and the searches for lower electronic states (144 atoms): 275 s on one H100.", "HSE06 relaxation of the perfect supercell, and band edges in the primitive cell, in our DFT code (144 atoms): 24 s on one H200.", "HSE06 electron–phonon couplings with the band edges in our DFT code (144 atoms): 165 s on one H100.", "DD-r²SCAN in our DFT code: both charges' relaxations, the points of both curves, and the searches for lower electronic states (144 atoms): 296 s on one H100.", "DD-r²SCAN relaxation of the perfect supercell, and band edges in the primitive cell, in our DFT code (144 atoms): 24 s on one H200.", "HISS in our DFT code: both charges' relaxations, the points of both curves, and the searches for lower electronic states (144 atoms): 319 s on one H100.", "HISS relaxation of the perfect supercell, and band edges in the primitive cell, in our DFT code (144 atoms): 34 s on one H200.", "r²SCAN in our DFT code: both charges' relaxations, the points of both curves, and the searches for lower electronic states (144 atoms): 890 s on 32 vCPUs (Intel Xeon 6975P-C).", "r²SCAN relaxation of the perfect supercell, and band edges in the primitive cell, in our DFT code (144 atoms): 17 s on 32 vCPUs (AMD EPYC)."]}